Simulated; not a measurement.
{"formula": "Cs4Rb3NaCl8", "space_group": "R-3m", "property": "relaxed structure and formation energy", "method": {"name": "r²SCAN+rVV10", "program": "dft"}, "notes": ["A learned potential took the relaxation's first steps, and DFT finished it. No distortion of lower symmetry was looked for, except any that an order of spins or orbitals brings, so the crystal may be unstable against one.", "The hull is built from a list of measured and predicted phases of these elements, in the same method. Most of those were relaxed by a learned potential and then loosely by DFT, which in a few left the potential's cell as it was.", "A label such as Cs1 counts that element's sites, in the structure's order.", "The formation energy is relative to bcc Cs, bcc Rb, bcc Na and Cl₂ molecules.", "Our list of phases has no other structure of this formula, so none was compared.", "The gap of a halide in r²SCAN+rVV10 is typically 25 to 35% too narrow, by our tests."], "caution": "Some of these results are doubtful; see the notes after them.", "values": {"formation_energy_eV_per_atom": -2.242, "energy_above_hull_meV_per_atom": 53, "cohesive_energy_eV_per_atom": 3.32, "band_gap_eV": 5.32, "density_g_per_cm3": 3.12, "volume_Å3_per_atom": 36.39, "magnetic_order": "none", "dimensions_of_bonding": 3, "is_polar": false, "nearest_neighbours_Å": {"Na–Cl": 3.06, "Rb–Cl": 3.24, "Cs–Cl": 3.4}, "neighbours": {"Cs1": "6 Cl at 3.57 Å [CsCl₆ octahedron]", "Cs2": "6 Cl at 3.40 Å [CsCl₆ octahedron, angles 81 to 99°]", "Rb": "6 Cl (2 at 3.24 and 4 at 3.25 Å) [RbCl₆ octahedron, angles 82 to 98°]", "Na": "6 Cl at 3.06 Å [NaCl₆ octahedron]", "Cl1": "3 Rb at 3.24 Å and 3 Cs at 3.40 Å", "Cl2": "1 Na at 3.06 Å, 2 Rb at 3.25 Å and 3 Cs (2 at 3.40 and 1 at 3.57 Å)"}, "lowest_mixture_of_other_formulas": [{"formula": "CsCl", "space_group": "Pm-3m", "share_of_atoms": 0.5, "formation_energy_eV_per_atom": -2.341, "structure_is_from": "the Materials Project"}, {"formula": "RbCl", "space_group": "Pm-3m", "share_of_atoms": 0.375, "formation_energy_eV_per_atom": -2.282, "structure_is_from": "the Materials Project"}, {"formula": "NaCl", "space_group": "Fm-3m", "share_of_atoms": 0.125, "formation_energy_eV_per_atom": -2.147, "structure_is_from": "the Materials Project"}], "energy_above_that_mixture_meV_per_atom": 53}, "structure": {"cell": {"a": 9.315, "c": 23.244}, "sites": [["Cs", "3a", 0, 0, 0], ["Cs", "9e", 0.5, 0, 0], ["Rb", "9d", 0.5, 0, 0.5], ["Na", "3b", 0, 0, 0.5], ["Cl", "6c", 0, 0, 0.2442], ["Cl", "18h", 0.1576, 0.8424, 0.5736]], "relaxed_in": "r²SCAN+rVV10", "before_relaxation": {"source": "a calculated one from the Alexandria database", "space_group": "R-3m", "cell": {"a": 9.58, "c": 23.509}, "sites": [["Cs", "3a", 0, 0, 0], ["Cs", "9e", 0.5, 0, 0], ["Rb", "9d", 0.5, 0, 0.5], ["Na", "3b", 0, 0, 0.5], ["Cl", "6c", 0, 0, 0.2448], ["Cl", "18h", 0.1586, 0.8414, 0.5748]]}}, "notes_on_the_results": {"notes": ["The RbCl in the mixture lies 5 meV per atom below its usual form, which is in space group Fm-3m (COD 9009736).", "No moments survive from a start with parallel spins.", "Whether the band gap is direct is left open, since the calculated cell is nearly 4 copies of a smaller one, whose bands it folds together."], "on_the_method": {"known_error": "On compounds with a large volume per atom in our tests, it missed measured formation enthalpies by 0.06 eV per atom and volumes by 1.7% on average. Its competing phases and elements may have used any of our builds. Put on one zero, their energies agreed within 0.13 meV per atom in nine of ten, but about one magnetic run in fifty ended in another state."}}, "run_times": {"relaxation_and_ground_state": ["The learned potential PET-MAD, first guess at the structure, which DFT may not use (16 atoms): 10 s on 4 vCPUs (Intel Xeon).", "r²SCAN+rVV10 single point (16 atoms, 16 k-points, spin-polarised): 16 s on 4 vCPUs (Intel Xeon).", "r²SCAN+rVV10 relaxation, 2 runs (16 atoms): 9 s (4×4×4 k-mesh, 2 steps) and 15 s (16 k-points, 5 steps) on 16 vCPUs (Intel Xeon).", "r²SCAN+rVV10 single point with band energies, 2 runs (16 atoms, 16 k-points): 6 s (bands at 14 k-points) and 10 s (bands at 30 k-points) on 16 vCPUs.", "Together these used 12 vCPU-minutes."]}}